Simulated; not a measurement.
{"fragment": "AlBrI2", "formula": "AlBrI2", "face": "γ-TiAl(110)", "about": "Part of a network of reactions for the thermal atomic layer deposition of TiAl on itself. The slab was cut from the crystal at rev-vdW-DF2's lattice (a = 2.808, c = 4.064 Å), and is 8.4 Å thick, with its lowest 57% of atoms held and Al outermost. Its indices are those of the usual four-atom cell, whose a is √2 times that one. In rev-vdW-DF2 it had the lowest surface energy, by only 1 to 3%, of 8 endings of 5 low-index faces that aren't polar, each in its smallest cell, at chemical potentials midway between those of the film's equilibria with its two neighbouring solids. In rev-vdW-DF2's tests of this slab with Cl, CO and an adatom, a finer k-mesh than the energies' moved an energy of adsorption by up to 0.02 eV (1.3%), a wider cell (where the site was the same) by 0.02 eV (1.4%), and more held layers by 0.09 eV (6.0%), where the percentages are of those energies' mean size. The film is taken to be this form of the crystal, though it may grow in another, or be amorphous. The clean slab has no moment in rev-vdW-DF2, but r²SCAN+rVV10 has a magnetic state that is 5 meV an atom lower, which isn't used.", "method": "Plane-wave PAW DFT. rev-vdW-DF2 made the structures and vibrations, from starts that learned potentials proposed, and r²SCAN+rVV10, optB88-vdW and RPBE are single points on those structures. optB88-vdW is close kin to rev-vdW-DF2, so their agreement shows little, and RPBE has no dispersion, so it binds large fragments too weakly. A star marks what is adsorbed. Each fragment is alone in its cell on a clean face, where a film that grows is crowded and rough. Energies are electronic, with no zero-point energy unless they say so. The slab is Al48Ti36, with its lowest 48 atoms held, in a cell of 1.37 nm² by 25 Å, with a dipole correction. Its k-mesh is 2×2 shifted for structures and 3×3 for energies, which are extrapolated from a Gaussian smearing of 0.2 eV. Each energy had a search for lower electronic states. rev-vdW-DF2's also tested for a magnet, and the other methods have spin only where it found one. Free molecules and solids were relaxed in rev-vdW-DF2 too, in cells and meshes of their own, and each method has one cutoff for them and the slab. Atoms count as bonded within 1.22 times the sum of their covalent radii plus 0.1 Å, and hollows of different stacking aren't told apart. Wavenumbers are with the slab held still, so by the reduced mass the stretch of a bond to one of its atoms is too low, by up to about half where that atom is much the lighter.", "search": "The learned potential PET-MAD relaxed 112 starts, which were made by docking it at random sites. It then tried 64 changes to the lowest. Another learned potential relaxed 144 more starts. DFT relaxed 5 of the proposed structures.", "known_errors": ["Against 9 binding energies of H, O and small molecules on Ru, Rh and Ir, derived from measurements, the mean absolute error was 0.33 eV (29% of the mean size) in rev-vdW-DF2, 0.49 (43%) in r²SCAN+rVV10, 0.33 (29%) in optB88-vdW and 0.29 (25%) in RPBE. In rev-vdW-DF2, all of them were too strong. RPBE's error is mostly that of NH₃ and two alkanes, which it binds too weakly or not at all. In rev-vdW-DF2, 7 differences between them of over 0.2 eV (0.61 on average) were 25% off, and 100% had the right sign. So rev-vdW-DF2 missed our pass mark (0.2 eV and 25%, with differences under 50% off and 85% right in sign). Trends between faces are barely tested. No measured case had a halogen, a precursor or a large ligand, or was on Mo or a compound.", "In all 26 whole reactions that were checked against tabulated enthalpies (of metal halides, carbonyls and RuO₄), all four methods put the way from the gaseous precursor to the film too far uphill, by a mean 1.6 to 1.9 eV a molecule (47% to 57% of the mean size). Their spread doesn't show this error, and how it's shared among the steps is unknown.", "A random 75 early fragments were searched again, about three times as hard and from another seed. In rev-vdW-DF2 that found a state over 0.1 eV lower (3% of a mean formation energy) in 6 of them, by at most 0.8 eV. The larger ones among them had had about 50 to 65 starts on PET-MAD, where later ones have 112."], "first_starts_that_became_something_else_on_PET-MAD": {"AlBrI* + I*": 21, "AlI2* + Br*": 6}, "adsorption_energy_eV": {"reaction": "AlBrI2(g) → AlBrI2*", "rev-vdW-DF2": -2.26, "r²SCAN+rVV10": -2.37, "optB88-vdW": -2.23, "RPBE": -1.3, "range": "1.07 eV, 52% of their mean size (0.14 eV without RPBE)", "signs": "agree"}, "formation_energy_eV": {"reaction": "Al(solid) + HBr(g) + 2 HI(g) → AlBrI2* + 1.5 H2(g)", "rev-vdW-DF2": -5.06, "r²SCAN+rVV10": -5.3, "optB88-vdW": -5.28, "RPBE": -4.06, "range": "1.24 eV, 25% of their mean size (0.24 eV without RPBE)", "signs": "agree"}, "desorption": {"about": "Whole, by detailed balance with an ideal gas, assuming that every collision sticks with no barrier, on 15 sites a nm². It may react sooner. The adsorbate's atoms vibrate harmonically on a rigid slab, with imaginary modes and those under 50 cm⁻¹ raised to that, which understates the entropy of what is loosely bound.", "°C": [200, 300, 400], "rev-vdW-DF2_zero_point_change_on_adsorbing_eV": 0.0, "free_energy_of_adsorption_at_10_Pa_eV": {"rev-vdW-DF2": [-0.88, -0.61, -0.34], "r²SCAN+rVV10": [-0.99, -0.72, -0.45], "optB88-vdW": [-0.85, -0.58, -0.31], "RPBE": [0.07, 0.34, 0.61]}, "log10_rate_constant_per_s": {"rev-vdW-DF2": [-5.8, -1.8, 1.0], "r²SCAN+rVV10": [-6.9, -2.7, 0.2], "optB88-vdW": [-5.5, -1.5, 1.2], "RPBE": [4.4, 6.6, 8.1], "range": [11.3, 9.3, 7.9], "range_without_RPBE": [1.4, 1.2, 1.0]}}, "in_rev-vdW-DF2": {"bonded": "Al to 4 Al and 1 Ti; Br to 1 Al; I to 1 Al (×2)", "bonds_to_the_slab_Å": {"Al1–Ti(s)": [2.67], "Al1–Al(s)": [2.8, 2.87, 2.9, 3.01], "Br2–Al(s)": [2.54], "I3–Al(s)": [2.9], "I4–Al(s)": [2.93]}, "own_bonds_Å": {"Al1–Br2": 2.58, "Al1–I3": 2.7, "Al1–I4": 2.73}, "bader_charge_e": -1.25, "bader_charges_e": {"Al1": 0.94, "Br2": -0.81, "I3": -0.7, "I4": -0.69}, "work_function_eV": {"clean": 4.29, "with_it": 4.72}, "d_band_centre_of_the_bonded_atoms_when_clean_eV": 1.13, "largest_move_of_a_slab_atom_Å": 0.17, "wavenumbers_cm-1": "19 27 33 55 65 75 87 103 114 208 253 282", "structure_Å": "Al1 0.00 0.00 1.45; Br2 -1.63 1.64 2.60; I3 2.13 0.71 2.95; I4 -1.16 -2.05 2.84; Ti(s) 0.07 -0.09 -1.21; Al(s) -2.01 -1.53 0.09; Al(s) 2.15 -1.51 -0.02; Al(s) -2.07 1.33 0.11; Al(s) 2.21 1.30 0.11"}, "doubts": ["Some of these results are doubtful; see the notes after them."], "notes_on_the_results": {"doubts": ["In DFT 4 of its 5 starts didn't stay whole, and the lowest of those became AlBrI* + I*, so this minimum may be a high and short-lived one, whose energy is no guide to how strongly the face binds it."]}, "run_times": ["a search for a fragment's poses with the learned potential PET-MAD (88 atoms): 380 s on 16 vCPUs (AMD EPYC).", "relaxations with a learned potential, and not DFT (88 atoms): 21 s on one shared H100.", "rev-vdW-DF2 relaxation of a slab, 6 runs (84 to 88 atoms): 24 to 279 s each on 16 vCPUs (AMD EPYC, Intel Xeon).", "rev-vdW-DF2 single point on a slab, with a search for lower electronic states, 3 runs (84 to 88 atoms): 22 to 260 s each on 16 vCPUs (AMD EPYC).", "r²SCAN+rVV10 single point on a slab, with a search for lower electronic states, 2 runs (84 to 88 atoms): 85 to 189 s each on 16 vCPUs (AMD EPYC, Intel Xeon).", "optB88-vdW single point on a slab, with a search for lower electronic states, 2 runs (84 to 88 atoms): 35 to 36 s each on 16 vCPUs (AMD EPYC).", "RPBE single point on a slab, with a search for lower electronic states, 2 runs (84 to 88 atoms): 26 to 27 s each on 16 vCPUs (AMD EPYC).", "rev-vdW-DF2 force constants of an adsorbate by finite differences in the DFT code (88 atoms): 440 s on 16 vCPUs (Intel Xeon)."]}